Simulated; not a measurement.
{"step": "Al(CH3)2Cl* → Al(CH3)2* + Cl*", "covered_by": "CH2CHCH2*, 3 in the cell, or 2.9 a nm²", "face": "IrAl(110)", "about": "Part of a network of reactions for the thermal atomic layer deposition of IrAl on itself. The slab was cut from the crystal at rev-vdW-DF2's lattice (a = 3.006 Å), and is 6.5 Å thick, with its lowest 50% of atoms held and Al and Ir outermost. In rev-vdW-DF2 it had the lowest surface energy, by only 1 to 3%, of 8 endings of 5 low-index faces that aren't polar, each in its smallest cell, at chemical potentials midway between those of the film's equilibria with its two neighbouring solids. In rev-vdW-DF2's tests of this slab with Cl, CO and an adatom, a finer k-mesh than the energies' moved an energy of adsorption by up to 0.04 eV (2.2%), a wider cell (where the site was the same) by 0.02 eV (1.0%), and more held layers by 0.08 eV (4.1%), where the percentages are of those energies' mean size.", "method": "Plane-wave PAW DFT in our DFT code. rev-vdW-DF2 made the structures and vibrations, from starts that learned potentials proposed, and r²SCAN+rVV10, optB88-vdW and RPBE are single points on those structures. optB88-vdW is close kin to rev-vdW-DF2, so their agreement shows little. RPBE has no dispersion, so it binds large fragments too weakly, to the slab and to each other. A star marks what is adsorbed. Energies are electronic, with no zero-point energy unless they say so. PET-MAD ran with D3 dispersion. The slab is Al32Ir32, with its lowest 32 atoms held, in a cell of 1.02 nm² by 25 Å, with a dipole correction. Its k-mesh is 2×2 shifted for structures and 3×3 for energies, which are extrapolated from a Gaussian smearing of 0.2 eV. Each energy had a search for lower electronic states. rev-vdW-DF2's also tested for a magnet, and the other methods have spin only where it found one. In a bond or a structure the slab's atoms are marked (s) and the layer's (l), and z is from the slab's highest atom under the layer alone. Atoms count as bonded within 1.22 times the sum of their covalent radii plus 0.1 Å, and hollows of different stacking aren't told apart. Wavenumbers are with the slab held still, so by the reduced mass the stretch of a bond to one of its atoms is too low, by up to about half where that atom is much the lighter. The layer is held still too, so the stretch of a heavy atom's bond to one of its light atoms can be several times too low. The layer's copies are spectators, and whatever the equation names is added to them. Every structure has that same count, which stay whole on the slab but are arranged anew, and its energy is taken against the layer alone, as its own search arranged it, which needn't be the lowest way. What is added can squeeze the spectators into the rest of a small cell, which can cost more than on a wide face at this coverage. Only a metal atom that is added, bare or in a complex, may bond to spectators, and not if one of its ligands is their like. Any other bond to one counts as another species, and so as another step. Whether such a layer would form, or last at a process's temperature, isn't tested here. Each reactant and product is at its lowest found, in a cell of its own with the whole layer. But Al(CH3)2Cl* was sought by landing the free molecule, so a lower form may lie behind a barrier. A path may pass through such a form, and the values still count from the given one.", "the_layer_alone_in_rev-vdW-DF2": {"copies_by_their_bonds": {"C to 1 Ir (×3)": 3}}, "search": "The learned potential PET-MAD began 18 scans and 40 guesses with the bonds half made, tried tops in 80 further arrangements of the spectators, and refined the lowest. DFT tried 2 of its lowest paths, and a lower one may exist. Moves between sites, of the spectators too, are taken to be faster than the step.", "known_errors": ["Against 15 barriers of small molecules on Ru, Rh, Ir and NiAl, derived from measurements (three are those of functionals that match molecular beams, one of them RPBE), the mean absolute error was 0.41 eV (46% of the mean size) in rev-vdW-DF2, 0.50 (55%) in r²SCAN+rVV10, 0.35 (39%) in optB88-vdW and 0.16 (18%) in RPBE. On average rev-vdW-DF2 put the 7 from the gas 0.56 eV (77%) too low, the 5 splittings on the surface 0.29 eV (31%) too low and the 3 recombinations 0.28 eV (22%) too high. In rev-vdW-DF2, 29 differences between them of over 0.2 eV (0.87 on average) were 58% off, and 86% had the right sign. So rev-vdW-DF2 missed our pass mark (0.2 eV and 25%, with differences under 50% off and 85% right in sign). RPBE met it. Trends between faces are barely tested. No measured case had a halogen, a precursor or a large ligand, or was on Mo or a silicide.", "In all 26 whole reactions that were checked against tabulated enthalpies (of metal halides, carbonyls and RuO₄), all four methods put the way from the gaseous precursor to the film too far uphill, by a mean 1.6 to 1.9 eV a molecule (47% to 57% of the mean size). Their spread doesn't show this error, and how it's shared among the steps is unknown.", "That check is of clean faces. Among spectators only two values were checked, water's binding among O on Ru and CO's barrier to burning among O on Rh (with 0.44 of a layer, against the measured 0.5), and the mean absolute error was 0.18 eV (20% of the mean size) in rev-vdW-DF2, 0.33 (37%) in r²SCAN+rVV10, 0.18 (21%) in optB88-vdW and 0.27 (30%) in RPBE. These are too few for a pass.", "A lower arrangement may exist. A fragment that is no step's reactant has seldom had such a start.", "Of 161 random states and tops on covered faces, a search twice as long from another seed found one lower by over 0.1 eV for 29 (18%), by 1.12 eV at most, and only a higher one for 25. It found one for 1 of the 2 that had none.", "In 14 random cases with no spin in the narrower cells, VASP's r²SCAN+rVV10 gave the saddles' heights over their two ends within 0.008 eV of this program's on average (1.0% of their mean size), and 0.04 eV at worst."], "outcome": "The top is a saddle that was converged on DFT's forces, with a negative curvature along its mode. DFT relaxations from its two sides gave the structures before and after it. Those could stop at 0.05 eV/Å, so either may be a shelf and no true minimum.", "top_above_the_reactants_eV": {"covered": {"r²SCAN+rVV10": 1.31, "optB88-vdW": 1.23, "RPBE": 1.35}, "clean": {"r²SCAN+rVV10": 0.5, "optB88-vdW": 0.56, "RPBE": 0.47}}, "top_above_the_free_molecule_eV": {"covered": {"r²SCAN+rVV10": -0.81, "optB88-vdW": -0.5, "RPBE": 1.22, "signs": "differ, but only by RPBE's"}, "clean": {"r²SCAN+rVV10": -1.7, "optB88-vdW": -1.31, "RPBE": -0.4}}, "rise_of_the_top_from_the_clean_face_eV": {"r²SCAN+rVV10": 0.89, "optB88-vdW": 0.81, "RPBE": 1.61, "signs": "agree"}, "entrance": "PET-MAD pressed the molecule through the layer onto the slab and lifted it off in several ways, and DFT relaxed only the highest point of the lowest one or two, with the height of its centre held and springs that keep its bonds from stretching far, which can raise it. A point whose layer then moved by over 0.8 Å is passed over, so the easiest way in may be lower. It lay 4.6 Å from the slab, and at -0.25 eV against the free molecule in rev-vdW-DF2. So no clear barrier over the gas was seen, but the potential may hide one further in.", "rates": {"about": "By transition-state theory, at kT/h over the highest in free energy of the top and the two sides, with no tunnelling, diffusion or count of equivalent paths. Where two fragments meet, a constant is per site, and is to be multiplied by both coverages. The adsorbate's atoms vibrate harmonically on a rigid slab, with imaginary modes and those under 50 cm⁻¹ raised to that, which understates the entropy of what is loosely bound. They leave out the layer's own vibrations and the entropy of its arrangements. The products apart have no energy here, so no rise to them is counted.", "°C": [200, 300, 400], "forward": {"rev-vdW-DF2_zero_point_change_to_the_top_eV": -0.02, "rev-vdW-DF2_prefactor_over_the_top_at_300_°C_per_s": "1.9e+12", "log10_rate_constant_per_s": {"rev-vdW-DF2": [-0.8, 1.5, 3.1], "r²SCAN+rVV10": [-1.5, 0.9, 2.6], "optB88-vdW": [-0.6, 1.7, 3.3], "RPBE": [-1.9, 0.6, 2.3], "range": [1.3, 1.1, 1.0], "range_without_RPBE": [0.9, 0.8, 0.7]}}, "from_the_gas": {"about": "Of an ideal gas that is trapped at every collision, and then either leaves or takes this step, on 15 sites a nm². It assumes a free way to where the path begins, which may be a ready hole in the layer, so the real chance may be orders of magnitude lower.", "collisions_per_site_and_s_at_10_Pa": [8400.0, 7600.0, 7000.0], "log10_chance_per_collision_if_the_way_in_is_free": {"rev-vdW-DF2": [-1.9, -2.7, -3.2], "r²SCAN+rVV10": [0.0, -0.3, -1.0], "optB88-vdW": [-2.0, -2.7, -3.2], "RPBE": [-20.3, -17.9, -16.1], "range": [20.3, 17.6, 15.1], "range_without_RPBE": [2.0, 2.4, 2.2]}}}, "in_rev-vdW-DF2": {"apart": {"Al(CH3)2Cl*": "Al to 2 Al and 2 Ir; C to 1 Ir", "Al(CH3)2*": "Al to 2 Al and 2 Ir"}, "along_the_path": {"before": {"eV_against_the_top_on_the_structures_mesh": -1.21, "parting_Al1–Cl10_Å": 2.23, "bonded": "Al to 2 Al and 2 Ir; C to 1 Ir"}, "top": {"eV_against_the_top_on_the_structures_mesh": 0.0, "parting_Al1–Cl10_Å": 2.76, "bonded": "Al to 1 Al and 2 Ir; C to 1 Ir; Cl to 1 Al"}, "after": {"eV_against_the_top_on_the_structures_mesh": -0.06, "parting_Al1–Cl10_Å": 3.29, "bonded": "Al to 2 Al and 2 Ir; C to 1 Ir; Cl to 1 Al and 1 Ir"}}, "at_the_top": {"bonds_to_the_slab_Å": {"Al1–Ir(s)": [2.41, 2.65], "Al1–Al(s)": [2.75], "C6–Ir(s)": [2.27], "Cl10–Al(s)": [2.63]}, "own_bonds_Å": {"Al1–C2": 1.97, "Al1–C6": 2.26, "Al1–Cl10": 2.76}, "bader_charge_e": 0.24, "bader_charges_e": {"Al1": 2.08, "C2": -0.7, "C6": -0.43, "Cl10": -0.72}, "work_function_eV": {"the_layer_alone": 3.97, "with_it": 4.17}, "wavenumbers_cm-1": "74i 98 119 121 147 156 163 189 201 264 293 310 374 624 636 645 670 743 1177 1214 1390 1398 1403 1451 2865 2923 2926 2996 3012 3016", "to_the_nearest_spectators_Å": ["C6–H(l) 2.43", "Cl10–H(l) 2.57", "Cl10–H(l) 2.76"], "structure_Å": "Al1 0.00 0.00 1.92; C2 0.30 0.46 3.81; H3 0.41 -0.43 4.44; H4 -0.54 1.06 4.22; H5 1.21 1.07 3.92; C6 -1.99 -1.04 2.15; H7 -1.35 -1.53 2.91; H8 -2.91 -1.63 2.19; H9 -2.29 -0.05 2.56; Cl10 1.28 -2.42 2.26; Al(s) 1.36 -1.26 -0.11; Ir(s) 0.39 1.16 -0.16; Ir(s) -1.33 -1.24 -0.01; H(l) -1.99 -3.44 2.49; H(l) 3.83 -2.22 2.48; H(l) 0.11 -4.90 2.51"}}, "notes": ["On the clean face, the Al–Cl distance is already 3.08 Å in the minimum before the saddle, which is past what counts as a bond."], "run_times": ["a search for a fragment's layers with the learned potential PET-MAD (144 atoms): 3,051 s on 16 vCPUs (AMD EPYC).", "anneals by molecular dynamics, and relaxations with a learned potential, and not DFT (88 atoms): 95 s on one shared H100.", "relaxations with a learned potential, and not DFT (88 atoms): 2 s on one shared H100.", "rev-vdW-DF2 relaxation of a slab in our DFT code, 5 runs (88 atoms): 91 to 252 s each on 16 vCPUs (AMD EPYC, Intel Xeon).", "rev-vdW-DF2 single point on a slab in our DFT code, with a search for lower electronic states, 3 runs (88 to 98 atoms): 20 to 459 s each on 16 vCPUs (AMD EPYC, Intel Xeon).", "a search for a fragment's poses with the learned potential PET-MAD (74 atoms): 494 s on 16 vCPUs (AMD EPYC).", "a search for a step's saddles with the learned potential PET-MAD, 2 runs (74 to 98 atoms): 593 to 1,448 s each on 16 vCPUs (AMD EPYC).", "a search for a fragment's poses among spectators with the learned potential PET-MAD (98 atoms): 748 s on 16 vCPUs (AMD EPYC).", "rev-vdW-DF2 search for a saddle and its ends in our DFT code, with the learned potential PET-MAD choosing the steps (98 atoms): 918 s on 16 vCPUs (AMD EPYC).", "r²SCAN+rVV10 single point on a slab in our DFT code, with a search for lower electronic states, 2 runs (88 to 98 atoms): 149 to 162 s each on 16 vCPUs (AMD EPYC, Intel Xeon).", "optB88-vdW single point on a slab in our DFT code, with a search for lower electronic states, 2 runs (88 to 98 atoms): 39 to 61 s each on 16 vCPUs (AMD EPYC).", "RPBE single point on a slab in our DFT code, with a search for lower electronic states, 2 runs (88 to 98 atoms): 36 to 39 s each on 16 vCPUs (AMD EPYC).", "rev-vdW-DF2 force constants of an adsorbate by finite differences in our DFT code, 2 runs (98 atoms): 324 to 570 s each on 16 vCPUs (AMD EPYC, Intel Xeon)."]}